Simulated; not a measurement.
{"formula": "Ba7PdBi2O2", "space_group": "I4/mmm", "property": "band gap", "method": {"name": "HSE06, without phonons or spin–orbit coupling", "program": "dft", "known_error": "In our tests HSE06 left no gap in two magnets that are measured to have one of about 1 eV or more."}, "notes": ["The calculation keeps the crystal's symmetry, so it could miss a gap that needs orbitals or charges to order, or atoms to pair."], "caution": "The crystal's structure or ground state is in some doubt; see the notes after the results.", "values": {"band_gap_eV": 0.0}, "structure": {"cell": {"a": 5.311, "c": 28.861}, "sites": [["Ba", "2a", 0, 0, 0], ["Ba", "4e", 0, 0, 0.1981], ["Ba", "8g", 0, 0.5, 0.0912], ["Pd", "2b", 0, 0, 0.5], ["Bi", "4e", 0, 0, 0.3218], ["O", "4e", 0, 0, 0.0944]], "relaxed_in": "r²SCAN+rVV10", "starting_structure": "a calculated one from the Alexandria database"}, "ground_state": {"method": "r²SCAN+rVV10", "program": "dft", "energy_above_hull_meV_per_atom": 77, "band_gap_eV": 0.0, "band_gap_with_spin_orbit_eV": 0.0, "magnetic_order": "ferromagnetic", "kind_of_order_is_decided_in_this_method": false}, "notes_on_the_results": {"notes": ["Neither spin has a gap at the Fermi level in HSE06.", "The remaining notes are on the crystal's structure and ground state.", "The magnetic order is undecided, since no order with opposed spins was tried. DFT often gives a metal weak moments that the real one lacks, so this one's may not be real."]}, "run_times": {"this_property": ["HSE06 single point with band energies (12 atoms, 49 k-points, bands at 8 k-points, spin-polarised): 90 s on 16 vCPUs (AMD EPYC).", "PBEsol+U single point (12 atoms, 9 k-points, spin-polarised): 6 s on 4 vCPUs (AMD EPYC).", "HSE06 single point (12 atoms, 49 k-points, spin-polarised): 72 s on 16 vCPUs (AMD EPYC).", "Together these used 44 vCPU-minutes."]}}